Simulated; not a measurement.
{"series": "Fluorite oxides with 3 Ni on cation sites and 3 anion vacancies, in a cell of 32 formula units, stress-free", "what_changes": "the host", "about": "These values are gathered from the members' own records, and the series may have further members that aren't given here. A pair of members is compared in the methods that have both. The methods disagree on it if two put it in opposite orders, each by more than any stated margin, and it's otherwise too close to tell if one is within that margin. Signs are counted likewise. A percentage is null where the mean size is within the margin. Agreement between methods doesn't show that they're right.", "quantities": [{"quantity": "the monoclinic (P2₁/c) phase's energy over the polar phase's, in meV per formula unit"}, {"quantity": "the tetragonal (P4₂/nmc) phase's energy over the polar phase's, in meV per formula unit"}, {"quantity": "the polar phase's gap, in eV"}, {"quantity": "the barrier to uniform reversal by the tetragonal structure, in meV per formula unit"}, {"quantity": "the barrier to uniform reversal across the cation planes, in meV per formula unit"}, {"quantity": "the barrier on the lowest free path found, in meV per formula unit"}, {"quantity": "the polarisation that reverses by the tetragonal structure, in μC/cm²", "methods_and_checks": ["DFT, from structures that the learned potential PET-MAD proposed. Each semilocal functional has its own relaxations, and any other method is a single point on those of r²SCAN+rVV10. The nearest checks against measurements follow, for r²SCAN+rVV10. The polarisation by the tetragonal route, against spontaneous ones inferred from Y-doped HfO2 films: 12% off on 3 values (mark 20%). This met our marks. That polarisation, against √3 times the remanent one of (111) HfO2 films with Ce, Y or Zr: 2.1 times as large on 5 values (mark 20%); the changes are 46% off; 2 of 2 go the right way. This missed our marks. A remanent value counts only the part of a film that is polar and switches."], "members": [{"member": "Hf0.5Zr0.5O2"}, {"member": "HfO2", "note": "Its own record lists a doubt. In images of the route by the tetragonal structure, the DFT code warned of lost_moment."}, {"member": "ZrO2", "note": "The polar phase isn't kept in LDA."}]}, {"quantity": "the polarisation that reverses across the cation planes, in μC/cm²", "methods_and_checks": ["DFT, from structures that the learned potential PET-MAD proposed. Each semilocal functional has its own relaxations, and any other method is a single point on those of r²SCAN+rVV10. The nearest checks against measurements follow, for r²SCAN+rVV10. The polarisation by the tetragonal route, against spontaneous ones inferred from Y-doped HfO2 films: 12% off on 3 values (mark 20%). This met our marks. That polarisation, against √3 times the remanent one of (111) HfO2 films with Ce, Y or Zr: 2.1 times as large on 5 values (mark 20%); the changes are 46% off; 2 of 2 go the right way. This missed our marks. A remanent value counts only the part of a film that is polar and switches."], "members": [{"member": "Hf0.5Zr0.5O2"}, {"member": "HfO2"}, {"member": "ZrO2", "note": "The polar phase isn't kept in LDA."}], "agreement": {"margin": 0.3, "all methods": {"on_each_member's_sign": {"agree": 3, "disagree": 0}, "on_each_pair's_order": {"agree": 2, "disagree": 0, "too_close_to_tell": 1}}}}]}